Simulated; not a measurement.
{"formula": "Sc4Pd3Cu", "space_group": "P4/mmm", "property": "orbital make-up of the electronic states", "method": {"name": "r²SCAN, with Löwdin's projections of the states", "program": "our DFT code", "known_error": "In our tests on 61 crystals, our DFT code and VASP agreed within 0.05 eV on a centre and 1 point on a share nine times in ten, but another choice of orbitals often changes a share by 10 to 60% of itself, and typically moves a centre by 0.1 eV, or by 0.3 for an early metal's d and 0.7 for a metal's p."}, "notes": ["Our DFT code projects the states on free atoms' orbitals, made orthogonal by Löwdin's method, and our own script averages over energy, so counts and shares are approximate.", "A shell's centre is the mean energy of the middle 80% of its filled states, over all its element's atoms, and its marks are the means around their 10% and 90% points. Its count includes its share of the bonds, so a formally empty shell has one too.", "Energies are from the Fermi level, and states are counted down to −12 eV, or −17 for Sc 3d. A shell may have gaps between its marks, so its centre is a mean and needn't be a level. Weight in a distant band can pull a mark far out, and the centre too.", "Densities of states are of both spins, and are converged to about 5%, except beside narrow peaks and in dips. Those at the Fermi level are averaged over about 0.1 eV, so beside a steep edge they take in its tail.", "The rest of the states lies in shells that aren't named, such as most elements' outer s, or in no orbital, as between the atoms. Most metals' empty p shells aren't projected on, so their neighbours' counts and shares take in part of that weight.", "The d shell of Sc is wide enough to take in part of the neighbours' states, so its weight in the filled states and at the Fermi level can be too high."], "values": {"filled_shells": {"Sc 3d": {"electrons_per_atom": 1.8, "centre_eV": -2.3, "lower_mark_eV": -4.5, "upper_mark_eV": -0.3}, "Pd 4d": {"electrons_per_atom": 9.3, "centre_eV": -3.74, "lower_mark_eV": -4.6, "upper_mark_eV": -2.6}, "Cu 3d": {"electrons_per_atom": 9.7, "centre_eV": -3.34, "lower_mark_eV": -3.9, "upper_mark_eV": -2.8}}, "states_at_the_fermi_level_per_eV_per_atom": 0.58, "mean_states_per_eV_per_atom_in_ranges_from_the_fermi_level": {"−1.5 to 0 eV": 0.51, "−0.3 to 0 eV": 0.56, "0 to 0.3 eV": 0.66, "0 to 1.5 eV": 1.07}, "shares_at_the_fermi_level_percent": {"Sc 3d": 58, "Pd 4d": 10, "Cu 3d": 2, "the rest": 30}, "states_at_the_fermi_level_per_eV_per_atom_of_its_element": {"Sc 3d": 0.66, "Pd 4d": 0.16, "Cu 3d": 0.11}}, "structure": {"cell": {"a": 3.291, "c": 13.032}, "sites": [["Sc", "2g", 0, 0, 0.126], ["Sc", "2g", 0, 0, 0.3782], ["Pd", "1c", 0.5, 0.5, 0], ["Pd", "2h", 0.5, 0.5, 0.2494], ["Cu", "1d", 0.5, 0.5, 0.5]], "relaxed_in": "r²SCAN", "starting_structure": "a calculated one from the Alexandria database"}, "ground_state": {"method": "r²SCAN", "program": "our DFT code", "energy_above_hull_meV_per_atom": 0, "magnetic_order": "none"}, "notes_on_the_results": {"notes": ["Within 1.5 eV of the Fermi level the density of states, per eV and atom and averaged over about 0.1 eV, is highest (1.68) at +1.05 eV. It stays above half of that from +0.33 to +1.28 eV. Within 1.5 eV of the Fermi level it is lowest (0.35) at the lower end of that range."]}, "run_times": {"this_property": ["Our DFT code, r²SCAN single point with density of states (8 atoms, 363 k-points, 2,000-point k-mesh for the density of states): 24 s on 16 vCPUs (AMD EPYC)."]}}